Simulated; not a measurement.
{"formula": "Sc3NiZn2", "space_group": "P4/mmm", "property": "phonon-limited electrical resistivity", "method": {"name": "Harmonic phonons and their coupling to the electrons by linear response in r²SCAN, without spin–orbit coupling, and then the Boltzmann equation, whose result our own script scales to the converged plasma energy", "program": "dft", "known_error": "In our tests it gave 0.35 to 1.6 times the measured resistivities of 37 compounds, and typically 0.85 times."}, "notes": ["The mesh of phonons stands for a supercell 13 Å wide. The electrons' smearing of 0.4 eV, with which the phonons were calculated, can hide a weak charge-density wave. For the sums over the Fermi surface, the phonons and their coupling were interpolated onto a much denser mesh.", "The resistivity that is given without an axis is the inverse of the conductivity's mean over directions, the mean free path is a mean too, and the plasma energy a root mean square.", "Spin fluctuations are left out, and if they are strong here they would add to the resistivity.", "In our tests on 20 superconductors, λ in r²SCAN was typically 1.5 times the value inferred from experiment."], "caution": "Some of these results are doubtful; see the notes after them.", "structure": {"cell": {"a": 3.25, "c": 9.926}, "sites": [["Sc", "1a", 0, 0, 0], ["Sc", "2g", 0, 0, 0.3474], ["Ni", "1d", 0.5, 0.5, 0.5], ["Zn", "2h", 0.5, 0.5, 0.1718]], "relaxed_in": "r²SCAN", "starting_structure": "a calculated one from the Alexandria database"}, "values": {"resistivity_300K_microohm_cm": 27, "resistivity_by_axis_300K_microohm_cm": {"a": 24, "c": 33}, "resistivity_rise_300K_percent_per_K": 0.35, "resistivity_77K_microohm_cm": 4.9, "resistivity_of_8nm_wire_along_best_of_three_axes_300K_microohm_cm": 30, "current_weighted_mean_free_path_300K_nm": 4.1, "drude_lifetime_300K_fs": 7.9, "electronic_thermal_conductivity_by_wiedemann_franz_300K_W_per_m_K": 28, "plasma_energy_eV": 4.8, "plasma_energy_by_axis_eV": {"a": 5.0, "c": 4.5}, "root_mean_square_fermi_speed_1e6_m_per_s": 0.48, "states_of_both_spins_at_fermi_level_per_eV_per_atom": 0.68, "electron_phonon_coupling_lambda": 0.47, "transport_electron_phonon_coupling": 0.54, "phonon_energy_below_which_half_of_the_transport_coupling_lies_meV": 10, "phonon_energy_below_which_half_of_the_resistivity_at_77K_lies_meV": 9.2}, "ground_state": {"method": "r²SCAN", "program": "dft", "energy_above_hull_meV_per_atom": 3, "magnetic_order": "none"}, "notes_on_the_results": {"notes": ["In μΩ cm, the resistivity is 1207 times the transport coupling, λ_tr, over the square of the plasma energy in eV, times 0.97 for how fully 300 K excites the phonons, and times 0.97 for the rest: the current favours the states that scatter least, and the bands change within kT of the Fermi level. The rise with temperature and the value at 77 K are by Ziman's formula, which at 77 K lay 10 to 80% above the full Boltzmann equation in our tests.", "The wire is a square one along a, the best of three directions at right angles, whose walls scatter every electron diffusely. Wires in other directions may differ: in our two tests on cubic metals, they gave up to 7% more in NiAl, and about twice as much in ReO₃.", "The mean free path isn't scaled to the converged plasma energy, and its convergence with the mesh for the Fermi surface wasn't checked. With an eighth of the points on the mesh for the Fermi surface, the resistivity comes out 1% lower, and the wire's differs by 1%. The full mesh's density of states is within 3% of the converged one. The phonons' own mesh wasn't refined. At q = (0, 0, 0.5), q = (0.5, 0, 0.5) and q = (0.5, 0.5, 0.5) in the reciprocal axes of the cell that is given, where a distortion would double the primitive cell, the phonons are merely interpolated, so an instability there could be missed."]}, "run_times": {"this_property": ["r²SCAN single point, 2 runs (6 atoms): 11 s (100 k-points) and 17 s (864 k-points) on 4 vCPUs (Intel Xeon).", "r²SCAN relaxation (6 atoms, 384 k-points, 2 steps): 11 s on 4 vCPUs (Intel Xeon).", "r²SCAN DFPT electron–phonon coupling with its ground state, Boltzmann resistivity and Eliashberg equations (6 atoms, 432 k-points, 16-point q-mesh, 8,192-point fine k- and q-mesh): 24 min on 60 vCPUs (Intel Xeon).", "Together these used 24 vCPU-hours."]}}